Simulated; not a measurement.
{"formula": "Pb3GeO5", "space_group": "P2_1", "property": "point defect", "of": {"defect": "As on Ge's site"}, "method": {"name": "HSE06 supercell at one k-point, with the atoms held where r²SCAN left them after a search in PBEsol, and corrected for its size", "program": "VASP 6.6.1, with our DFT code for the band gap and the permittivities, and pydefect 0.10.1 for the correction"}, "notes": ["Charges from +1 to −1 were calculated, in a supercell of 72 atoms whose images lie 11.1 Å apart. There, at one mean-value k-point, away from Γ, VASP relaxed twelve defect structures with PBEsol, and then, with r²SCAN, the best at each charge that the defect held. A relaxation stops, often at its first step in the second functional, once it is predicted to gain under 4 meV more in the first or 8 meV in the second, and that gain is counted. One that runs out of steps may have up to 50 meV left. The size correction (after Kumagai and Oba) uses a static permittivity of 12 to 28 by axis.", "Only the nearest neighbours are listed, so longer bonds may be left out.", "In such a compound of Pb, HSE06's gap may be too wide as well as too narrow, and the levels' depths err with it.", "The remaining notes are on the crystal's structure and ground state.", "The gap in r²SCAN is typically 20 to 30% too narrow, by our tests.", "With spin–orbit coupling a gap in r²SCAN is usually too narrow, so it needn't be nearer the real one than the gap without."], "caution": "The crystal's structure or ground state is in some doubt; see the notes after the results.", "values": {"host_band_gap_eV": 3.31, "stable_charges": [1, -1], "transition_levels": [{"charges": "+1/-1", "above_valence_band_eV": 2.59, "below_conduction_band_eV": 0.72}]}, "structure": {"cell": {"a": 5.314, "b": 10.552, "c": 5.543, "beta": 93.17}, "sites": [["Pb", "2a", 0.0058, 0, 0.019], ["Pb", "2a", 0.0146, 0.7332, 0.4953], ["Pb", "2a", 0.476, 0.2487, 0.0526], ["Ge", "2a", 0.4758, 0.0082, 0.5536], ["O", "2a", 0.1248, 0.6936, 0.8933], ["O", "2a", 0.2, 0.5434, 0.4029], ["O", "2a", 0.3332, 0.0691, 0.8109], ["O", "2a", 0.3296, 0.0904, 0.3058], ["O", "2a", 0.4265, 0.8446, 0.5323]], "relaxed_in": "r²SCAN", "starting_structure": "a measured one from the Crystallography Open Database"}, "ground_state": {"method": "r²SCAN", "program": "our DFT code", "energy_above_hull_meV_per_atom": 0, "magnetic_order": "none"}, "notes_on_the_results": {"notes": ["VASP then ran HSE06 on four of the defect's structures and on the perfect cell, with the atoms held. Those are the states that were stable in r²SCAN or might become so, and the hybrid hasn't tested any other charge. The valence-band top is the perfect cell's highest level, moved by r²SCAN's step from its k-point to the true top, and the gap of 3.3 eV is HSE06's by our DFT code. These values leave out spin–orbit coupling, which narrows the ground state's gap by 0.17 eV.", "As the Fermi level rises through the gap, the defect's charge goes from +1 to −1. (+1/−1) lies 2.59 eV above the valence-band top and 0.72 eV below the conduction-band bottom. It takes more than one electron at once (negative U), and there the charge 0 lies 0.68 eV higher by a hydrogen-like estimate.", "Counting from the valence-band top, the study from r²SCAN's energies, in the same gap, has (+1/−1) at 2.46 eV.", "At a charge of +1, it has 4 O at 1.71 Å, where Ge had 4 O at 1.76 Å. At a charge of −1, it has 3 O at 1.78 Å, where Ge had 4 O at 1.76 Å (of which 1 O is now 3.33 Å away), and one O atom has moved 1.6 Å away from the defect's site.", "The remaining notes are on the crystal's structure and ground state.", "Learned potentials relaxed some other structures of this formula and put them higher, and DFT didn't calculate them, so one may still be lower."], "on_the_method": {"known_error": "Twenty donors' levels were 0.13 eV from measured ones on average, but the eight deeper than 0.1 eV were 0.3 off and the worst 1.2."}}, "run_times": {"this_property": ["Our DFT code, r²SCAN single point (18 atoms, 36 k-points): 20 s on 4 vCPUs (Intel Xeon 6975P-C).", "Our DFT code, HSE06 single point with band energies (18 atoms, 45 k-points, bands at 2 k-points): 2.7 min on 16 vCPUs (AMD EPYC).", "Our DFT code, r²SCAN single point with band energies (18 atoms, 64 k-points, bands at 4 k-points): 16 s on 4 vCPUs (AMD EPYC).", "Our DFT code, r²SCAN DFPT Γ-point phonons, permittivity and Born charges with their ground state (18 atoms, 48 k-points, further k-points of its own for the field's response): 83 s on 16 vCPUs (AMD EPYC).", "pydefect, finite-size charge corrections, 16 runs: 2 to 3 s each on 4 vCPUs (AMD EPYC), summing to 40 s.", "Its runs, timed or not, include those on the perfect crystal, and the semilocal search for the defect's structures."]}}